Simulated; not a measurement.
{"formula": "LuYN2", "space_group": "R-3m", "property": "band gap", "method": {"name": "HSE06, without phonons or spin–orbit coupling, but for the values that name the coupling", "program": "dft", "known_error": "In our tests on 27 semiconductors to which it gave under 1 eV, HSE06 missed the measured gap by 0.2 eV on average."}, "notes": ["Coordinates of k are in the reciprocal axes of the conventional cell."], "values": {"band_gap_eV": 0.97, "gap_type": "indirect", "valence_top_at": "Γ", "conduction_bottom_at": "zone-boundary point k = (0, 0.5, 1)", "least_direct_gap_eV": 1.57, "least_direct_gap_at": "zone-boundary point k = (0, 0.5, 1)", "band_gap_with_spin_orbit_eV": 0.94}, "structure": {"cell": {"a": 3.405, "c": 16.688}, "sites": [["Lu", "3a", 0, 0, 0], ["Y", "3b", 0, 0, 0.5], ["N", "6c", 0, 0, 0.2521]], "relaxed_in": "r²SCAN", "starting_structure": "a calculated one from the Alexandria database"}, "ground_state": {"method": "r²SCAN", "program": "dft", "energy_above_hull_meV_per_atom": 8, "band_gap_eV": 0.39, "magnetic_order": "none"}, "notes_on_the_results": {"notes": ["The gap with spin–orbit coupling is HSE06's, less the 0.03 eV that the coupling takes from the gap in r²SCAN on this structure."]}, "run_times": {"this_property": ["HSE06 single point (4 atoms, 256 k-points): 7 s on 16 vCPUs (Intel Xeon).", "r²SCAN+SOC single point with band energies (4 atoms, 256 k-points, with a search for the band edges over many further k-points): 11 s on 4 vCPUs (Intel Xeon).", "Together these used 2.6 vCPU-minutes.", "Of these, the runs added for a study of the band edges with spin–orbit coupling (methods run: r²SCAN+SOC) used 44 vCPU-seconds.", "A calculation may also rest on runs that weren't added for it."]}}